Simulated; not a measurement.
{"formula": "CeEr3S6", "space_group": "P2_1/m", "property": "band gap and magnetic moments under pressure", "method": {"name": "r²SCAN, from cells of slightly less and more volume with the shape and atoms relaxed, at 0 K", "program": "our DFT code", "known_error": "In our tests of r²SCAN on nine mostly stiff crystals without moments, the gap's dE/d ln V was on average 1.0 eV from the measured one and its dE/dP 7 meV per GPa, though a soft crystal's error per GPa can be many times that, and those tests say nothing of a magnet's slopes; none of those tests used our PAW files with 4f in the core."}, "notes": ["With 4f held in the core, the band edges are those of the other electrons, and the real crystal may have a 4f level between them.", "The remaining notes are on the crystal's structure and ground state.", "Er is calculated as trivalent, with its 4f electrons held in the core, so their moment and levels are left out. Its PAW file is pslibrary's, regenerated with an added f projector that was set by agreement with VASP.", "r²SCAN leaves the 4f electron of trivalent Ce at the Fermi level, which can make an insulator a metal. A partly filled 4f shell has several states in r²SCAN, and a calculation can end in one that is up to 0.1 eV per atom above the lowest.", "Beside the open 4f shell of trivalent Ce, Eu or Yb, the gap in r²SCAN usually opens at the 4f levels, and was 4 to 8 times too narrow in our tests on five oxides.", "r²SCAN can choose the wrong magnetic order, or give one to a crystal that really has none."], "caution": "Some of these results are doubtful; see the notes after them.", "structure": {"cell": {"a": 11.007, "b": 3.965, "c": 11.265, "beta": 108.86}, "sites": [["Ce", "2e", 0.0498, 0.25, 0.1949], ["Er", "2e", 0.1611, 0.25, 0.5872], ["Er", "2e", 0.4429, 0.25, 0.3333], ["Er", "2e", 0.679, 0.25, 0.0012], ["S", "2e", 0.12, 0.25, 0.9633], ["S", "2e", 0.3935, 0.25, 0.5576], ["S", "2e", 0.478, 0.25, 0.1116], ["S", "2e", 0.7318, 0.25, 0.7709], ["S", "2e", 0.8025, 0.25, 0.2511], ["S", "2e", 0.918, 0.25, 0.5922]], "relaxed_in": "r²SCAN", "starting_structure": "a calculated one from the Materials Project"}, "values": {"gap_slope_with_pressure_meV_per_GPa": -67.8, "gap_slope_with_log_volume_eV": 5.26, "least_direct_gap_slope_with_log_volume_eV": 5.42, "log_moment_slope_with_log_volume": 0.13, "hydrostatic_bulk_modulus_GPa": 77.5}, "ground_state": {"method": "r²SCAN", "program": "our DFT code", "energy_above_hull_meV_per_atom": 0, "band_gap_eV": 0.45, "magnetic_order_without_the_4f_moments_of_Er": "ferromagnetic", "kind_of_order_is_decided_in_this_method": false}, "notes_on_the_results": {"notes": ["With 2% less and more volume (steps of 0.02 in ln V), and the shape and atoms relaxed, in the same magnetic order, the pressure changes by +1.62 and −1.48 GPa, which is a bulk modulus of 77.5 GPa. Each 1% of volume changes a by 0.37%, b by 0.36% and c by 0.26%, and the angles too.", "The r²SCAN gap changes by −109 meV when squeezed and by +101 meV when stretched, so dE/d ln V is 5.26 eV and dE/dP is −67.8 meV per GPa.", "The least direct gap changes by −110 meV when squeezed and by +107 meV when stretched, so its dE/d ln V is 5.42 eV and its dE/dP is −70.0 meV per GPa.", "The integral of the spin density's size, which is 0.11 μB per atom, changes by −0.27% when squeezed and by +0.26% when stretched, so d ln m/d ln V is 0.13. The net moment doesn't change.", "Its elastic constants didn't settle whether the structure is mechanically stable, and these results are for it with its symmetry kept.", "The remaining notes are on the crystal's structure and ground state.", "The magnetic order is undecided, since the lowest states are too close to rank with confidence.", "The gap depends on the order: in r²SCAN and on the same k-points, another state, with opposed spins and no net moment, has a gap that is 0.06 eV wider."]}, "run_times": {"this_property": ["Our DFT code, r²SCAN relaxation in a fixed cell, with its SCF unconverged, 9 runs (40 atoms, 48 k-points, spin-polarised): 9.5 to 13 min each on 16 vCPUs (AMD EPYC), summing to 99 min.", "Our DFT code, r²SCAN relaxation in a fixed cell, 9 runs (40 atoms, 48 k-points, spin-polarised): from 23 min (3 steps) to 64 min (7 steps) on 32 vCPUs (AMD EPYC), summing to 6.1 h.", "Our DFT code, r²SCAN single point, 3 runs (20 atoms, 90 k-points, spin-polarised): 7.5 to 11 min each on 16 vCPUs (AMD EPYC), summing to 27 min.", "Our DFT code, r²SCAN single point with band energies, 3 runs (20 atoms, 90 k-points, spin-polarised): from 7.8 min (bands at 43 k-points) to 12 min (bands at 44 k-points) on 16 vCPUs (AMD EPYC), summing to 28 min.", "Together these used 237 vCPU-hours."]}}